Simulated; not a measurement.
{"formula": "Ag3(PF6)Br2", "space_group": "C2/m", "property": "band gap", "method": {"name": "HSE06, without phonons or spin–orbit coupling, but for the values that name the coupling", "program": "dft", "known_error": "In our tests on 80 compounds of Cu or Ag, HSE06 missed the measured gap by 0.35 eV on average, and was usually too narrow."}, "values": {"band_gap_eV": 3.2, "gap_type": "direct", "valence_top_at": "Γ", "conduction_bottom_at": "Γ", "least_direct_gap_eV": 3.2, "band_gap_with_spin_orbit_eV": 3.18}, "structure": {"cell": {"a": 13.484, "b": 6.785, "c": 4.58, "beta": 92.04}, "sites": [["Ag", "2a", 0, 0, 0], ["Ag", "4f", 0.25, 0.25, 0.5], ["P", "2d", 0, 0.5, 0.5], ["Br", "4i", 0.1894, 0, 0.1037], ["F", "4i", 0.4087, 0, 0.7182], ["F", "8j", 0.0554, 0.3306, 0.695]], "relaxed_in": "r²SCAN", "starting_structure": "a calculated one from the Alexandria database"}, "ground_state": {"method": "r²SCAN", "program": "dft", "energy_above_hull_meV_per_atom": 0, "band_gap_eV": 2.27, "magnetic_order": "none"}, "notes_on_the_results": {"notes": ["The gap with spin–orbit coupling is HSE06's, less the 0.02 eV that the coupling takes from the gap in r²SCAN on this structure."]}, "run_times": {"this_property": ["HSE06 single point with band energies (12 atoms, 48 k-points, bands at 3 k-points): 12 s on 16 vCPUs (AMD EPYC).", "r²SCAN+SOC single point with band energies (12 atoms, 48 k-points, with a search for the band edges over many further k-points): 18 s on 16 vCPUs (Intel Xeon).", "Together these used 8.0 vCPU-minutes.", "Of these, the runs added for a study of the band edges with spin–orbit coupling (methods run: r²SCAN+SOC) used 4.8 vCPU-minutes.", "A calculation may also rest on runs that weren't added for it."]}}